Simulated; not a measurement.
{"formula": "SrTiNi2", "space_group": "P4/mmm", "property": "electric field gradients and quadrupole couplings", "method": {"name": "r²SCAN", "program": "our DFT code", "known_error": "In our tests on 74 crystals, 83 quadrupole couplings of various elements lay typically 10% from the measured ones, and within 25% four times in five, though small ones can be far off."}, "notes": ["The gradients are for atoms at rest. Vzz is the tensor's principal value of largest size. A coupling is the size of eQVzz/h, for the isotope's tabulated quadrupole moment Q (Stone, IAEA, INDC(NDS)-0833, 2021).", "The gradient at Ni is less sure than the known error says. In our repeats of gradients over 0.3 × 10²¹ V/m² that passed our other checks, our DFT code's and VASP's sizes differed by over a quarter at 17 of 48 sites of Ni and 12 of 44 of Ir, against 4% of all others."], "caution": "Some of these results are doubtful; see the notes after them.", "structure": {"cell": {"a": 3.15, "c": 7.092}, "sites": [["Sr", "1a", 0, 0, 0], ["Ti", "1b", 0, 0, 0.5], ["Ni", "2h", 0.5, 0.5, 0.3253]], "relaxed_in": "r²SCAN", "starting_structure": "a guess, made by putting other elements into a structure that a learned potential had relaxed, and scaling its cell"}, "values": {"sites": {"Sr": {"Vzz_1e21_V_per_m2": -15.2, "asymmetry": 0.0, "isotope": "87Sr", "quadrupole_coupling_size_MHz": 112, "highest_NQR_line_MHz": 18.7}, "Ti": {"Vzz_1e21_V_per_m2": 4.11, "asymmetry": 0.0, "Vzz_axis": "along c", "isotope": "49Ti", "quadrupole_coupling_size_MHz": 24.6, "highest_NQR_line_MHz": 5.26}, "Ni": {"Vzz_1e21_V_per_m2": -5.13, "asymmetry": 0.0, "isotope": "61Ni", "quadrupole_coupling_size_MHz": 20.1, "highest_NQR_line_MHz": 10.0}}}, "ground_state": {"method": "r²SCAN", "program": "our DFT code", "energy_above_hull_meV_per_atom": 276, "magnetic_order": "none"}, "notes_on_the_results": {"notes": ["At Sr and Ni, a coarser mesh of k-points may change the gradient by up to a quarter, or by 0.04 × 10²¹ V/m² where it is small."]}, "run_times": {"this_property": ["Our DFT code, r²SCAN single point with electric field gradients (4 atoms, 13,750 k-points): 17 s on 16 vCPUs (AMD EPYC).", "Our DFT code, r²SCAN single point with electric field gradients (4 atoms, 5,184 k-points): 28 s on 4 vCPUs (AMD EPYC).", "Together these used 6.4 vCPU-minutes."]}}